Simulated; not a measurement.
{"material": "amorphous AlYO₃ on Si", "family": "amorphous insulators on silicon, germanium and other cubic channels", "design": {"channel": "Si", "host": "Y", "guest": "Al", "share": 0.5, "nitrogen": 0}, "what": "one cell of amorphous AlYO₃", "formula": "Al22Y22O66", "method": "Quenched from the melt with the learned potential PET-MAD, which also gave the vibrations, and relaxed with its cell in r²SCAN (our DFT code). The gap with vibrations is from one snapshot, so its difference from the gap at rest is noisy. A gap is at Γ. It passes over one filled level for every 20 anions, and up to as many empty ones that are spread over fewer than ten atoms. The optical permittivity is from r²SCAN in VASP.", "check_against_measurements": {"summary": "This method failed its check, against internal photoemission from one group on 12 channels and photoemission from seven groups on silicon. Between channels, a change in the insulator's conduction edge over the channel's valence edge was 0.68 eV off (root mean square), where 0.5 was allowed and predicting no change gives 0.70. A change of insulator was 0.69 eV off for electrons, against 0.64, and 0.87 for holes, against 0.92. Without silica, both were about twice as far off as predicting no change. Against internal photoemission, the conduction edges of insulators other than silica lay 0.5 eV too low on silicon, on average, and 0.5 eV too high on germanium. Barriers for holes were 0.7 eV too high on average, and Al₂O₃'s and HfO₂'s on silicon 0.9 to 2.3 eV too high. Nine of the alloy channels weren't compared, SiGe among them. The channel's gap, which the barrier for electrons subtracts, is unchecked, as are the density, the permittivity and the bonds.", "properties": {}}, "caveats": ["By our own rule, a cell is partly crystallised if its cations' strongest Bragg peak is over half a perfect crystal's. Glassy ones have 0.15 to 0.4 of it, and some lie between.", "The hybrid's gaps of these glasses can miss those of real films by about 2 eV either way. Silica's is 9.9 eV against a measured 8.9 (Afanas'ev and Stesmans, 2000)."], "quench_ps": 14.1, "partly_crystallised": false, "density_g_cm3": 4.076, "optical_permittivity_zz": 3.251, "gap_ev": {"r2scan": 4.328, "hse06": 5.336, "dielectric_dependent_pbe0": 6.613, "dielectric_dependent_pbe0_with_vibrations": 6.151}, "cations": {"Al": {"anions_around": 4.182, "median_bond_angstrom": 1.779}, "Y": {"anions_around": 6.364, "median_bond_angstrom": 2.316}}, "largest_force_left_ev_angstrom": 0.033, "structure_from_learned_potential": {"lattice_angstrom": [[11.403, 0.0, 0.0], [0.0, 11.403, 0.0], [0.0, 0.0, 11.403]], "sites_fractional": [["Y", 0.5594, 0.7559, 0.3777], ["O", 0.8677, 0.7845, 0.1092], ["O", 0.9418, 0.304, 0.4171], ["Y", 0.5475, 0.9527, 0.1191], ["Al", 0.3306, 0.0699, 0.5563], ["Y", 0.0343, 0.949, 0.4927], ["O", 0.7686, 0.7721, 0.8411], ["Al", 0.0798, 0.2231, 0.4216], ["Al", 0.4495, 0.3119, 0.0075], ["O", 0.2301, 0.9639, 0.4771], ["Al", 0.5416, 0.8802, 0.6008], ["O", 0.1904, 0.4184, 0.1796], ["Y", 0.2834, 0.7645, 0.4977], ["Al", 0.7313, 0.7403, 0.1661], ["Al", 0.3134, 0.9763, 0.3398], ["Al", 0.2889, 0.3089, 0.2295], ["O", 0.9501, 0.3255, 0.7385], ["Y", 0.4532, 0.6514, 0.0651], ["Al", 0.1261, 0.04, 0.7965], ["O", 0.1486, 0.3701, 0.4665], ["O", 0.8571, 0.1302, 0.9419], ["O", 0.2383, 0.9991, 0.2076], ["O", 0.7708, 0.5509, 0.0279], ["Y", 0.1296, 0.3188, 0.0197], ["O", 0.3032, 0.7813, 0.7149], ["O", 0.0438, 0.1836, 0.1185], ["Al", 0.8807, 0.2753, 0.8862], ["O", 0.5771, 0.1063, 0.2485], ["O", 0.4313, 0.9767, 0.6228], ["O", 0.0086, 0.9747, 0.1326], ["O", 0.4577, 0.1215, 0.8222], ["O", 0.5361, 0.4156, 0.4925], ["O", 0.5074, 0.6294, 0.2432], ["Y", 0.652, 0.4827, 0.9054], ["Y", 0.901, 0.6672, 0.9588], ["Y", 0.7518, 0.0064, 0.3616], ["O", 0.7343, 0.3206, 0.8596], ["O", 0.0838, 0.7041, 0.9043], ["O", 0.3436, 0.5167, 0.6819], ["O", 0.1065, 0.7757, 0.2181], ["Al", 0.1117, 0.0924, 0.2243], ["O", 0.7074, 0.3494, 0.2134], ["O", 0.0209, 0.9519, 0.7178], ["O", 0.7928, 0.1081, 0.1732], ["Y", 0.2096, 0.862, 0.0707], ["Y", 0.8313, 0.208, 0.5654], ["O", 0.0296, 0.0819, 0.3553], ["O", 0.3915, 0.0848, 0.4088], ["Y", 0.5934, 0.4775, 0.301], ["O", 0.0603, 0.1719, 0.5754], ["Al", 0.6497, 0.4885, 0.565], ["O", 0.084, 0.1786, 0.845], ["O", 0.5383, 0.6616, 0.8905], ["Al", 0.0115, 0.4381, 0.4465], ["O", 0.4756, 0.7444, 0.5498], ["O", 0.7643, 0.6171, 0.2539], ["Y", 0.4569, 0.662, 0.7203], ["O", 0.259, 0.6599, 0.0755], ["O", 0.6241, 0.7661, 0.0579], ["O", 0.8544, 0.5617, 0.7854], ["O", 0.3249, 0.2631, 0.083], ["O", 0.201, 0.4779, 0.9061], ["O", 0.4017, 0.3339, 0.8515], ["Al", 0.9705, 0.8444, 0.2092], ["O", 0.8254, 0.7508, 0.6093], ["O", 0.9423, 0.3585, 0.9984], ["O", 0.254, 0.0818, 0.7094], ["O", 0.2719, 0.5924, 0.4155], ["O", 0.5664, 0.8402, 0.7495], ["Al", 0.1495, 0.5946, 0.9896], ["Y", 0.1193, 0.7842, 0.7379], ["Al", 0.9169, 0.0981, 0.0818], ["Y", 0.649, 0.139, 0.8699], ["O", 0.4095, 0.3524, 0.3169], ["O", 0.6789, 0.5935, 0.4551], ["Al", 0.2918, 0.4299, 0.7953], ["Y", 0.8171, 0.9356, 0.6899], ["O", 0.225, 0.3173, 0.7159], ["Al", 0.8845, 0.4545, 0.679], ["O", 0.1935, 0.9356, 0.8863], ["Al", 0.7635, 0.6701, 0.7205], ["O", 0.3875, 0.8422, 0.3364], ["O", 0.9872, 0.5374, 0.3303], ["O", 0.6674, 0.8587, 0.2526], ["Al", 0.6252, 0.8055, 0.9014], ["Y", 0.8739, 0.4597, 0.1629], ["O", 0.6454, 0.9007, 0.494], ["Al", 0.087, 0.2515, 0.7051], ["O", 0.6991, 0.173, 0.4435], ["O", 0.638, 0.5762, 0.6964], ["Y", 0.1607, 0.5923, 0.2529], ["O", 0.8622, 0.015, 0.5273], ["O", 0.3903, 0.2206, 0.5864], ["O", 0.3984, 0.8654, 0.0232], ["O", 0.0273, 0.5644, 0.0795], ["Y", 0.3877, 0.9465, 0.818], ["O", 0.7451, 0.1039, 0.7115], ["O", 0.9572, 0.5226, 0.5624], ["O", 0.5018, 0.4582, 0.0312], ["Al", 0.6685, 0.2051, 0.1681], ["Y", 0.3267, 0.4267, 0.5028], ["Al", 0.3589, 0.2123, 0.7417], ["O", 0.5762, 0.2209, 0.0384], ["O", 0.7622, 0.3941, 0.6063], ["O", 0.0974, 0.7697, 0.5494], ["Y", 0.8667, 0.6663, 0.4336], ["O", 0.9086, 0.8468, 0.3518], ["O", 0.6171, 0.9599, 0.9414], ["O", 0.1935, 0.21, 0.3042], ["Y", 0.52, 0.2149, 0.4195]]}, "structure_after_r2scan": {"lattice_angstrom": [[11.225, -0.099, -0.183], [-0.099, 11.556, -0.022], [-0.183, -0.022, 11.326]], "sites_fractional": [["Y", 0.563, 0.7542, 0.3894], ["O", 0.8627, 0.7968, 0.1053], ["O", 0.9459, 0.3101, 0.4254], ["Y", 0.5519, 0.9539, 0.121], ["Al", 0.3326, 0.0592, 0.5521], ["Y", 0.0342, 0.9516, 0.489], ["O", 0.7539, 0.7715, 0.8323], ["Al", 0.0832, 0.227, 0.4259], ["Al", 0.4593, 0.3234, 0.0287], ["O", 0.2322, 0.9573, 0.4702], ["Al", 0.5307, 0.8747, 0.6143], ["O", 0.1849, 0.4187, 0.1771], ["Y", 0.2671, 0.7571, 0.4847], ["Al", 0.7311, 0.7482, 0.1708], ["Al", 0.3203, 0.9684, 0.3367], ["Al", 0.2853, 0.3126, 0.2281], ["O", 0.9578, 0.3265, 0.7494], ["Y", 0.4502, 0.6566, 0.0735], ["Al", 0.1217, 0.0092, 0.7866], ["O", 0.1592, 0.3681, 0.4699], ["O", 0.8423, 0.1469, 0.9522], ["O", 0.2421, 0.0045, 0.2075], ["O", 0.7682, 0.5499, 0.0167], ["Y", 0.1331, 0.3223, 0.0123], ["O", 0.2546, 0.7308, 0.6793], ["O", 0.0506, 0.1895, 0.1171], ["Al", 0.8723, 0.2849, 0.8885], ["O", 0.5804, 0.1109, 0.2465], ["O", 0.4345, 0.9821, 0.6383], ["O", 0.0103, 0.9832, 0.1311], ["O", 0.4446, 0.1402, 0.8323], ["O", 0.5463, 0.4139, 0.4857], ["O", 0.516, 0.6388, 0.2493], ["Y", 0.6294, 0.4792, 0.9042], ["Y", 0.8954, 0.6769, 0.9586], ["Y", 0.7553, 0.0151, 0.3594], ["O", 0.728, 0.3288, 0.8482], ["O", 0.0766, 0.7084, 0.8879], ["O", 0.3511, 0.4888, 0.6794], ["O", 0.1023, 0.781, 0.2201], ["Al", 0.1168, 0.0974, 0.2255], ["O", 0.7206, 0.3495, 0.2173], ["O", 0.0225, 0.9171, 0.7006], ["O", 0.7981, 0.1079, 0.1798], ["Y", 0.2093, 0.8647, 0.0712], ["Y", 0.8357, 0.2142, 0.57], ["O", 0.0315, 0.0881, 0.355], ["O", 0.4107, 0.0656, 0.4141], ["Y", 0.5905, 0.4758, 0.2824], ["O", 0.0618, 0.1763, 0.5786], ["Al", 0.6582, 0.494, 0.5601], ["O", 0.0629, 0.1396, 0.8353], ["O", 0.5219, 0.6515, 0.8949], ["Al", 0.0238, 0.4412, 0.4541], ["O", 0.4623, 0.7468, 0.5523], ["O", 0.7754, 0.6243, 0.248], ["Y", 0.4316, 0.6565, 0.7189], ["O", 0.2548, 0.6662, 0.0726], ["O", 0.6238, 0.7717, 0.057], ["O", 0.8737, 0.5742, 0.7794], ["O", 0.3254, 0.2685, 0.0831], ["O", 0.2064, 0.4855, 0.9034], ["O", 0.4403, 0.3778, 0.8803], ["Al", 0.9694, 0.8558, 0.2066], ["O", 0.8495, 0.7421, 0.614], ["O", 0.9455, 0.3645, 0.9991], ["O", 0.2455, 0.0671, 0.6996], ["O", 0.2749, 0.5871, 0.4054], ["O", 0.5325, 0.8282, 0.763], ["Al", 0.1459, 0.6038, 0.9755], ["Y", 0.0593, 0.7163, 0.6883], ["Al", 0.9191, 0.1054, 0.083], ["Y", 0.6465, 0.1468, 0.8669], ["O", 0.414, 0.3534, 0.3107], ["O", 0.6871, 0.6038, 0.4567], ["Al", 0.3084, 0.4237, 0.8092], ["Y", 0.8082, 0.9347, 0.6742], ["O", 0.2288, 0.2946, 0.7682], ["Al", 0.9027, 0.4584, 0.6847], ["O", 0.2074, 0.9419, 0.8959], ["Al", 0.7645, 0.6674, 0.716], ["O", 0.3865, 0.8348, 0.3287], ["O", 0.9916, 0.5364, 0.3355], ["O", 0.6649, 0.8608, 0.2611], ["Al", 0.6142, 0.8016, 0.9005], ["Y", 0.8748, 0.4667, 0.1578], ["O", 0.6558, 0.8923, 0.5312], ["Al", 0.0849, 0.2345, 0.7197], ["O", 0.6984, 0.1745, 0.4476], ["O", 0.6351, 0.5765, 0.6945], ["Y", 0.1569, 0.5962, 0.2423], ["O", 0.8648, 0.0251, 0.5246], ["O", 0.3756, 0.2149, 0.5809], ["O", 0.4002, 0.8656, 0.0332], ["O", 0.027, 0.5757, 0.0731], ["Y", 0.3938, 0.9583, 0.8374], ["O", 0.7489, 0.1045, 0.715], ["O", 0.9969, 0.5257, 0.5826], ["O", 0.5158, 0.4621, 0.083], ["Al", 0.6777, 0.2083, 0.1705], ["Y", 0.339, 0.4303, 0.4925], ["Al", 0.3412, 0.1935, 0.7308], ["O", 0.5844, 0.2289, 0.0407], ["O", 0.78, 0.408, 0.5998], ["O", 0.0692, 0.7586, 0.4979], ["Y", 0.8829, 0.6769, 0.4245], ["O", 0.9015, 0.8618, 0.3452], ["O", 0.6004, 0.9628, 0.9335], ["O", 0.2006, 0.2124, 0.3093], ["Y", 0.5197, 0.2151, 0.4154]]}, "run_times": ["r²SCAN and HSE06 on the channel's crystal in our DFT code (8 atoms): 26 s on 16 vCPUs (Intel Xeon).", "melt, quench and vibrations of the glass with PET-MAD, 6 runs (110 atoms): 1,494 to 2,301 s each on 4 vCPUs (AMD EPYC).", "r²SCAN relaxation of the glass in our DFT code, 6 runs (110 atoms): 90 to 662 s each on 16 vCPUs (AMD EPYC, Intel Xeon).", "levels of the glass in our DFT code, once with HSE06 and twice with dielectric-dependent PBE0, 6 runs (110 atoms): 173 to 328 s each on 16 vCPUs (AMD EPYC, Intel Xeon).", "melt and quench of the insulator on the channel with PET-MAD, 10 runs (224 atoms): 811 to 1,149 s each on 16 vCPUs (AMD EPYC, Intel Xeon).", "r²SCAN relaxation of the stack in our DFT code, 10 runs (224 atoms): 106 to 423 s each on 16 vCPUs (AMD EPYC, Intel Xeon)."]}